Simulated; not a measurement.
{"step": "SiOH* → OH* + Si*", "face": "W(110)", "about": "Part of a network of reactions for the thermal atomic layer deposition of W on itself. The slab was cut from the crystal at rev-vdW-DF2's lattice (a = 3.172 Å), and is 6.7 Å thick, with its lowest 50% of atoms held. In rev-vdW-DF2's tests of this slab with Cl, CO and an adatom, a finer k-mesh than the energies' moved an energy of adsorption by up to 0.04 eV (2.1%), a wider cell (where the site was the same) by 0.010 eV (0.5%), and more held layers by 0.02 eV (0.8%), where the percentages are of those energies' mean size.", "method": "Plane-wave PAW DFT in our DFT code. rev-vdW-DF2 made the structures and vibrations, from starts that learned potentials proposed, and r²SCAN+rVV10, optB88-vdW and RPBE are single points on those structures. optB88-vdW is close kin to rev-vdW-DF2, so their agreement shows little, and RPBE has no dispersion, so it binds large fragments too weakly. A star marks what is adsorbed. Each fragment is alone in its cell on a clean face, where a film that grows is crowded and rough. Energies are electronic, with no zero-point energy unless they say so. The slab is W64, with its lowest 32 atoms held, in a cell of 1.14 nm² by 22.5 Å, with a dipole correction. Its k-mesh is 3×3 for structures and 3×3 for energies, which are extrapolated from a Gaussian smearing of 0.2 eV. Each energy had a search for lower electronic states. rev-vdW-DF2's also tested for a magnet, and the other methods have spin only where it found one. Wavenumbers are with the slab held still, so by the reduced mass the stretch of a bond to one of its atoms is too low, by up to about half where that atom is much the lighter. Reactants and products are each at their lowest found, and apart, from runs that aren't among those timed here. Atoms count as bonded within 1.22 times the sum of their covalent radii plus 0.1 Å, and hollows of different stacking aren't told apart.", "search": "The learned potential PET-MAD began 18 scans and 40 guesses with the bonds half made, and refined the lowest, which it also tried at 24 other places. Another learned potential climbed from 32 copies of the lowest tops. DFT tried 2 of the lowest paths, and a lower one may exist. Moves between sites and conformers are taken to be faster than the step. One calculator jumped between all these structures, which is the likely cause of any warning on its trajectory's energy.", "known_errors": ["Against 15 barriers of small molecules on Ru, Rh, Ir and NiAl, derived from measurements (three are those of functionals that match molecular beams, one of them RPBE), the mean absolute error was 0.41 eV (46% of the mean size) in rev-vdW-DF2, 0.50 (55%) in r²SCAN+rVV10, 0.35 (39%) in optB88-vdW and 0.16 (18%) in RPBE. On average rev-vdW-DF2 put the 7 from the gas 0.56 eV (77%) too low, the 5 splittings on the surface 0.29 eV (31%) too low and the 3 recombinations 0.28 eV (22%) too high. In rev-vdW-DF2, 29 differences between them of over 0.2 eV (0.87 on average) were 58% off, and 86% had the right sign. So rev-vdW-DF2 missed our pass mark (0.2 eV and 25%, with differences under 50% off and 85% right in sign). RPBE met it. Trends between faces are barely tested. No measured case had a halogen, a precursor or a large ligand, or was on Mo or a silicide.", "A random 162 steps were searched again on PET-MAD alone, about three times as hard and from another seed. In rev-vdW-DF2 its top was over 0.1 eV lower (about 14% of a typical barrier) in 24, and that much higher in 11. Only 10 of the lower ones were converged saddles that lead to the products, and those were at most 0.5 eV lower.", "As a test of the program alone, VASP made r²SCAN+rVV10 single points on the same structures for 1099 steps of smaller fragments without spin. Its barriers differed from our DFT code's by a mean 0.004 eV (0.6% of their mean size), and by at most 0.03."], "outcome": "The top is a saddle that was converged on DFT's forces, with a negative curvature along its mode. DFT relaxations from its two sides gave the structures before and after it. Those could stop at 0.05 eV/Å, so either may be a shelf and no true minimum.", "top_above_the_reactants_eV": {"rev-vdW-DF2": 0.8, "r²SCAN+rVV10": 0.96, "optB88-vdW": 0.79, "RPBE": 1.0, "range": "0.21 eV, 24% of their mean size (0.17 eV without RPBE)"}, "reaction_energy_eV": {"rev-vdW-DF2": -0.16, "r²SCAN+rVV10": -0.21, "optB88-vdW": -0.14, "RPBE": 0.19, "range": "0.40 eV, 229% of their mean size (0.07 eV without RPBE)", "signs": "differ, but only by RPBE's"}, "rates": {"about": "By transition-state theory, at kT/h over the highest in free energy of the top and the two sides, with no tunnelling, diffusion or count of equivalent paths. Where two fragments meet, a constant is per site, and is to be multiplied by both coverages. The adsorbate's atoms vibrate harmonically on a rigid slab, with imaginary modes and those under 50 cm⁻¹ raised to that, which understates the entropy of what is loosely bound.", "°C": [200, 300, 400], "forward": {"rev-vdW-DF2_zero_point_change_to_the_top_eV": -0.02, "rev-vdW-DF2_prefactor_over_the_top_at_300_°C_per_s": "1.5e+12", "log10_rate_constant_per_s": {"rev-vdW-DF2": [3.9, 5.3, 6.4], "r²SCAN+rVV10": [2.2, 3.9, 5.2], "optB88-vdW": [4.0, 5.4, 6.4], "RPBE": [1.8, 3.6, 4.9], "range": [2.2, 1.8, 1.5], "range_without_RPBE": [1.8, 1.5, 1.2]}}, "backward": {"rev-vdW-DF2_zero_point_change_to_the_top_eV": -0.02, "rev-vdW-DF2_prefactor_over_the_top_at_300_°C_per_s": "1.0e+13", "log10_rate_constant_per_s": {"rev-vdW-DF2": [3.0, 4.7, 6.0], "r²SCAN+rVV10": [0.7, 2.9, 4.4], "optB88-vdW": [3.2, 5.0, 6.2], "RPBE": [4.6, 6.1, 7.2], "range": [3.9, 3.2, 2.8], "range_without_RPBE": [2.5, 2.1, 1.8]}}}, "in_rev-vdW-DF2": {"apart": {"SiOH*": "Si to 4 W", "OH*": "O to 3 W", "Si*": "Si to 4 W"}, "along_the_path": {"before": {"eV_against_the_top_on_the_structures_mesh": -0.26, "parting_O1–Si3_Å": 1.8, "bonded": "O to 1 W; Si to 4 W"}, "top": {"eV_against_the_top_on_the_structures_mesh": 0.0, "parting_O1–Si3_Å": 2.4, "bonded": "O to 1 W; Si to 4 W"}, "after": {"eV_against_the_top_on_the_structures_mesh": -0.8, "parting_O1–Si3_Å": 3.57, "bonded": "O to 2 W; Si to 4 W"}}, "at_the_top": {"bonds_to_the_slab_Å": {"O1–W(s)": [2.02], "Si3–W(s)": [2.47, 2.48, 2.79, 2.89]}, "own_bonds_Å": {"O1–H2": 0.98}, "bader_charge_e": -0.59, "bader_charges_e": {"O1": -1.13, "H2": 0.55, "Si3": -0.01}, "work_function_eV": {"clean": 5.02, "with_it": 4.92}, "d_band_centre_of_the_bonded_atoms_when_clean_eV": 0.0, "largest_move_of_a_slab_atom_Å": 0.19, "wavenumbers_cm-1": "187i 122 150 248 307 456 475 663 3616", "structure_Å": "O1 0.00 0.00 2.20; H2 0.72 0.50 2.64; Si3 -1.89 1.43 1.85; W(s) -0.05 0.16 0.19; W(s) -3.72 2.74 0.03; W(s) -2.85 0.10 0.01; W(s) -0.94 2.80 0.01"}}, "run_times": ["a search for a fragment's poses with the learned potential PET-MAD (67 atoms): 101 s on 16 vCPUs (AMD EPYC).", "a search for a step's saddles with the learned potential PET-MAD (67 atoms): 533 s on 16 vCPUs (AMD EPYC).", "rev-vdW-DF2 search for a saddle and its ends in our DFT code, with the learned potential PET-MAD choosing the steps (67 atoms): 726 s on 16 vCPUs (AMD EPYC).", "rev-vdW-DF2 relaxation of a slab in our DFT code (64 atoms): 78 s on 16 vCPUs (Intel Xeon).", "rev-vdW-DF2 single point on a slab in our DFT code, with a search for lower electronic states, 3 runs (64 to 67 atoms): 35 to 1,035 s each on 16 vCPUs (AMD EPYC, Intel Xeon).", "r²SCAN+rVV10 single point on a slab in our DFT code, with a search for lower electronic states, 2 runs (64 to 67 atoms): 187 to 196 s each on 16 vCPUs (AMD EPYC, Intel Xeon).", "optB88-vdW single point on a slab in our DFT code, with a search for lower electronic states, 2 runs (64 to 67 atoms): 45 to 75 s each on 16 vCPUs (AMD EPYC).", "RPBE single point on a slab in our DFT code, with a search for lower electronic states, 2 runs (64 to 67 atoms): 36 to 59 s each on 16 vCPUs (AMD EPYC).", "searches for saddles and their ends with a learned potential, and not DFT (67 atoms): 12 s on one shared H100.", "rev-vdW-DF2 force constants of an adsorbate by finite differences in our DFT code (67 atoms): 2,296 s on 16 vCPUs (Intel Xeon)."]}